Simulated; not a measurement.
{"fragment": "Mo(N(CH3)2)4", "formula": "MoC8H24N4", "face": "Mo₅Si₃(110)", "about": "Part of a network of reactions for the thermal atomic layer deposition of Mo5Si3 on itself. The slab was cut from the crystal at rev-vdW-DF2's lattice (a = 9.661, c = 4.905 Å), and is 6.8 Å thick, with its lowest 39% of atoms held and Si outermost. In rev-vdW-DF2 it had the lowest surface energy of 18 endings of 3 low-index faces that aren't polar, each in its smallest cell, at chemical potentials midway between those of the film's equilibria with its two neighbouring solids. In rev-vdW-DF2's tests of this slab with Cl, CO and an adatom, a finer k-mesh than the energies' moved an energy of adsorption by up to 0.01 eV (0.7%), a wider cell (where the site was the same) by 0.010 eV (0.5%), and more held layers by 0.11 eV (5.8%), where the percentages are of those energies' mean size.", "method": "Plane-wave PAW DFT. rev-vdW-DF2 made the structures and vibrations, from starts that learned potentials proposed, and r²SCAN+rVV10, optB88-vdW and RPBE are single points on those structures. optB88-vdW is close kin to rev-vdW-DF2, so their agreement shows little, and RPBE has no dispersion, so it binds large fragments too weakly. A star marks what is adsorbed. Each fragment is alone in its cell on a clean face, where a film that grows is crowded and rough. Energies are electronic, with no zero-point energy unless they say so. The slab is Mo50Si40, with its lowest 35 atoms held, in a cell of 1.68 nm² by 25 Å, with a dipole correction. Its k-mesh is 2×2 shifted for structures and 3×3 shifted for energies, which are extrapolated from a Gaussian smearing of 0.2 eV. Each energy had a search for lower electronic states. rev-vdW-DF2's also tested for a magnet, and the other methods have spin only where it found one. Free molecules and solids were relaxed in rev-vdW-DF2 too, in cells and meshes of their own, and each method has one cutoff for them and the slab. Atoms count as bonded within 1.22 times the sum of their covalent radii plus 0.1 Å, and hollows of different stacking aren't told apart. Wavenumbers are with the slab held still, so by the reduced mass the stretch of a bond to one of its atoms is too low, by up to about half where that atom is much the lighter.", "search": "The learned potential PET-MAD relaxed 112 starts, which were made by bringing the free molecule down onto the face, and as that could put its centre on the slab, 72 more that were docked. It then tried 96 changes to the lowest. Another learned potential relaxed 144 more starts. DFT relaxed 4 of the proposed structures.", "known_errors": ["Against 9 binding energies of H, O and small molecules on Ru, Rh and Ir, derived from measurements, the mean absolute error was 0.33 eV (29% of the mean size) in rev-vdW-DF2, 0.49 (43%) in r²SCAN+rVV10, 0.33 (29%) in optB88-vdW and 0.29 (25%) in RPBE. In rev-vdW-DF2, all of them were too strong. RPBE's error is mostly that of NH₃ and two alkanes, which it binds too weakly or not at all. In rev-vdW-DF2, 7 differences between them of over 0.2 eV (0.61 on average) were 25% off, and 100% had the right sign. So rev-vdW-DF2 missed our pass mark (0.2 eV and 25%, with differences under 50% off and 85% right in sign). Trends between faces are barely tested. No measured case had a halogen, a precursor or a large ligand, or was on Mo or a compound.", "In all 26 whole reactions that were checked against tabulated enthalpies (of metal halides, carbonyls and RuO₄), all four methods put the way from the gaseous precursor to the film too far uphill, by a mean 1.6 to 1.9 eV a molecule (47% to 57% of the mean size). Their spread doesn't show this error, and how it's shared among the steps is unknown.", "A random 75 early fragments were searched again, about three times as hard and from another seed. In rev-vdW-DF2 that found a state over 0.1 eV lower (3% of a mean formation energy) in 6 of them, by at most 0.8 eV. The larger ones among them had had about 50 to 65 starts on PET-MAD, where later ones have 112."], "adsorption_energy_eV": {"reaction": "Mo(N(CH3)2)4(g) → Mo(N(CH3)2)4*", "rev-vdW-DF2": -2.48, "r²SCAN+rVV10": -2.72, "optB88-vdW": -2.58, "RPBE": 0.01, "range": "2.73 eV, 140% of their mean size (0.24 eV without RPBE)", "signs": "too near zero to tell"}, "formation_energy_eV": {"reaction": "Mo(solid) + 8 CH4(g) + 4 NH3(g) → Mo(N(CH3)2)4* + 10 H2(g)", "rev-vdW-DF2": 6.72, "r²SCAN+rVV10": 7.51, "optB88-vdW": 6.25, "RPBE": 10.94, "range": "4.69 eV, 60% of their mean size (1.26 eV without RPBE)", "signs": "agree"}, "desorption": {"about": "Whole, by detailed balance with an ideal gas, assuming that every collision sticks with no barrier, on 15 sites a nm². It may react sooner. The adsorbate's atoms vibrate harmonically on a rigid slab, with imaginary modes and those under 50 cm⁻¹ raised to that, which understates the entropy of what is loosely bound.", "°C": [200, 300, 400], "rev-vdW-DF2_zero_point_change_on_adsorbing_eV": 0.14, "free_energy_of_adsorption_at_10_Pa_eV": {"rev-vdW-DF2": [-0.67, -0.32, 0.03], "r²SCAN+rVV10": [-0.92, -0.56, -0.21], "optB88-vdW": [-0.78, -0.42, -0.07]}, "log10_rate_constant_per_s": {"rev-vdW-DF2": [-3.5, 0.8, 3.9], "r²SCAN+rVV10": [-6.1, -1.3, 2.0], "optB88-vdW": [-4.6, -0.1, 3.1], "range": [2.6, 2.1, 1.9]}, "unbound_at_this_structure_or_too_weakly_bound_for_a_rate_in": ["RPBE"]}, "in_rev-vdW-DF2": {"bonded": "Mo to 1 Si; N to 1 Si (×2)", "bonds_to_the_slab_Å": {"Mo1–Si(s)": [2.33], "N15–Si(s)": [1.9], "N24–Si(s)": [1.9]}, "own_bonds_Å": {"Mo1–N6": 1.95, "C2–N6": 1.45, "N6–C7": 1.46, "Mo1–N15": 2.35, "C11–N15": 1.48, "N15–C16": 1.48, "Mo1–N24": 2.35, "C20–N24": 1.48, "N24–C25": 1.48, "Mo1–N33": 1.95, "C29–N33": 1.46, "N33–C34": 1.45}, "bader_charge_e": -0.84, "bader_charges_e": {"Mo1": 1.24, "C2": 0.33, "N6": -1.04, "C7": 0.31, "C11": 0.29, "N15": -1.31, "C16": 0.29, "C20": 0.29, "N24": -1.31, "C25": 0.29, "C29": 0.31, "N33": -1.04, "C34": 0.33}, "work_function_eV": {"clean": 4.94, "with_it": 3.39}, "largest_move_of_a_slab_atom_Å": 0.14, "wavenumbers_cm-1": "38 46 54 67 95 102 109 123 127 135 154 174 210 211 221 231 237 239 241 252 258 259 266 273 276 292 298 322 322 339 340 351 357 446 460 474 485 540 543 871 876 917 931 998 998 1020 1020 1044 1044 1064 1065 1089 1090 1096 1099 1122 1125 1128 1128 1192 1192 1213 1218 1374 1376 1376 1377 1395 1398 1398 1403 1405 1409 1415 1416 1419 1422 1423 1430 1432 1436 1439 1441 1447 1449 1450 1452 2859 2860 2870 2875 2892 2895 2903 2907 2907 2908 2915 2916 2952 2953 2975 2975 2975 2975 2987 2997 3024 3024 3037 3038", "poses_and_their_eV_above_it_on_the_structures_mesh": [["Mo to 1 Si; N to 1 Si (×2)", 0.0], ["Mo to 1 Mo and 2 Si; C to 1 Mo; H to 1 Mo; N to 1 Mo; N to 1 Si", 0.14]], "structure_Å": "Mo1 0.00 0.00 2.23; C2 -1.13 1.38 4.54; H3 -1.09 0.33 4.85; H4 -2.15 1.75 4.75; H5 -0.44 1.97 5.17; N6 -0.81 1.53 3.13; C7 -1.08 2.89 2.68; H8 -0.75 3.03 1.64; H9 -2.17 3.09 2.72; H10 -0.58 3.64 3.32; C11 -3.20 -0.22 2.56; H12 -4.17 -0.69 2.35; H13 -3.19 0.78 2.10; H14 -3.10 -0.12 3.65; N15 -2.09 -1.05 2.03; C16 -2.18 -2.38 2.68; H17 -1.47 -3.08 2.21; H18 -3.19 -2.80 2.57; H19 -1.95 -2.29 3.75; C20 3.20 0.22 2.56; H21 3.19 -0.78 2.09; H22 4.17 0.69 2.34; H23 3.10 0.12 3.65; N24 2.09 1.05 2.03; C25 2.18 2.38 2.68; H26 3.19 2.80 2.57; H27 1.95 2.29 3.75; H28 1.47 3.08 2.21; C29 1.08 -2.89 2.68; H30 0.75 -3.03 1.64; H31 0.57 -3.64 3.32; H32 2.17 -3.10 2.71; N33 0.81 -1.53 3.13; C34 1.13 -1.38 4.54; H35 0.44 -1.97 5.17; H36 2.16 -1.75 4.75; H37 1.09 -0.33 4.85; Si(s) 0.00 0.00 -0.09; Si(s) -2.14 -1.19 0.14; Si(s) 2.14 1.20 0.13"}, "doubts": ["Some of these results are doubtful; see the notes after them."], "notes_on_the_results": {"doubts": ["In DFT 1 of its 4 starts didn't stay whole, and the lowest of those became Mo(N(CH3)2)3* + N(CH3)2*, so this minimum may be a high and short-lived one, whose energy is no guide to how strongly the face binds it."]}, "run_times": ["a search for a fragment's poses with the learned potential PET-MAD (127 atoms): 1,996 s on 16 vCPUs (Intel Xeon).", "relaxations with a learned potential, and not DFT (127 atoms): 58 s on one shared H100.", "rev-vdW-DF2 relaxation of a slab, 5 runs (90 to 127 atoms): 49 to 2,534 s each on 16 vCPUs (AMD EPYC, Intel Xeon).", "rev-vdW-DF2 single point on a slab, with a search for lower electronic states, 3 runs (90 to 127 atoms): 79 to 846 s each on 16 vCPUs (AMD EPYC, Intel Xeon).", "r²SCAN+rVV10 single point on a slab, with a search for lower electronic states, 2 runs (90 to 127 atoms): 182 to 364 s each on 16 vCPUs (AMD EPYC).", "optB88-vdW single point on a slab, with a search for lower electronic states, 2 runs (90 to 127 atoms): 144 to 248 s each on 16 vCPUs (AMD EPYC, Intel Xeon).", "RPBE single point on a slab, with a search for lower electronic states, 2 runs (90 to 127 atoms): 86 s each on 16 vCPUs (AMD EPYC).", "rev-vdW-DF2 force constants of an adsorbate by finite differences in the DFT code, 7 runs (127 atoms): 629 to 3,453 s each on 16 vCPUs (AMD EPYC, Intel Xeon)."]}